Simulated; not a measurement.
{"material": "Au₂Pb on Ge(001)", "family": "metallic compounds on silicon and germanium", "design": {"semiconductor": "Ge", "face": "(001)", "contact": "Au2Pb"}, "method": "Our DFT code. The contact is strained by up to 7% to fit the semiconductor's face, in up to eight orientations. For each, the learned potential PET-MAD searches where the two crystals end and how their outer atoms lie. Cells are ranked by its interface energy plus its energy for straining 1 nm of the contact. The lowest four, of those within 0.4 J/m² of the lowest, are relaxed in r²SCAN with PAW at 480 eV. Each alternates semiconductor and contact, with no vacuum and two interfaces, which are searched separately. Unless the face is polar, its barrier is the mean of the two. The electrostatic potential in the semiconductor's middle places the bulk's HSE06 band edges against r²SCAN's Fermi level, and the result is the mean over the cells. A cell's k-mesh is shifted to leave out the zone's centre and its other high-symmetry points, so that r²SCAN's narrow gap holds the Fermi level back less. VASP supplied the edges' small steps from the k-mesh to the true extrema, and the valence edge's rise by spin–orbit coupling.", "check_against_measurements": {"summary": "This method failed its comparison with measurements on such contacts. Against published barriers of 12 compound contacts on Si and Ge, half of them sputtered nitrides and most with one reading, it was 0.30 eV off (root mean square). The difference between two contacts was 0.36 eV off, which is worse than the 0.26 eV of predicting none, and had the right sign in only 7 of 18 pairs that differ by 0.2 eV or more. Three of the nitrides, including the worst miss, had an amorphous layer at the interface, which the calculation lacks, but it fails without them too. SiGe and interface energies are unchecked. So these values are this method's, and aren't known to be a real contact's.", "properties": {}}, "known_limit": "In the comparison with measurements, six of the seven contacts on Ge whose electron barriers were calculated under 0.35 eV measure 0.49 to 0.60 eV. So a low calculated electron barrier on Ge, or a high one for holes, is probably not a real contact's.", "no_result": "1 of its 1 searches gave no sound cell, as atoms overlapped or sank too deep into the semiconductor, no metal was left, or their runs were lost.", "run_times": ["structure search with the learned potential PET-MAD, 2 runs (113 atoms): 558 to 567 s each on 16 vCPUs (AMD EPYC, Intel Xeon)."]}